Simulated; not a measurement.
{"formula": "Sr4LaTe5", "space_group": "I4/mmm", "property": "Bader charges", "method": {"name": "r²SCAN+rVV10, with Bader's analysis of the density", "program": "our DFT code", "known_error": "In our tests on over 100 crystals, our DFT code's and VASP's mean charges of an element differed by 0.01 e in the median, and by about 0.3 e at most, in perchlorates, where our DFT code's match a calculation with all the electrons."}, "notes": ["A Bader charge is not an oxidation state: in a salt it's usually smaller, and in an alloy it also counts how the atoms share the space.", "Our own script averages the atoms' charges, and gives any maximum of the density on a bond between two like atoms of a non-metal or metalloid to those atoms.", "Electrons between the atoms, as in an electride, count as an atom's unless the density has a maximum there.", "The values leave out spin–orbit coupling."], "structure": {"cell": {"a": 4.667, "c": 33.144}, "sites": [["Sr", "4e", 0, 0, 0.1997], ["Sr", "4e", 0, 0, 0.4005], ["La", "2a", 0, 0, 0], ["Te", "2b", 0, 0, 0.5], ["Te", "4e", 0, 0, 0.0987], ["Te", "4e", 0, 0, 0.3003]], "relaxed_in": "r²SCAN+rVV10", "starting_structure": "a calculated one from the Alexandria database"}, "values": {"mean_charges_e": {"Sr": 1.46, "La": 1.58, "Te": -1.49}, "mean_basin_volumes_Å3": {"Sr": 20.4, "La": 25.7, "Te": 50.7}}, "ground_state": {"method": "r²SCAN+rVV10", "program": "our DFT code", "energy_above_hull_meV_per_atom": 19, "magnetic_order": "none"}, "run_times": {"this_property": ["Our DFT code, r²SCAN+rVV10 single point with Bader charges (10 atoms, 256 k-points): 36 s on 4 vCPUs (AMD EPYC)."]}}